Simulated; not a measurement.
{"formula": "Tl2Fe2Cl7", "space_group": "Cm", "property": "relaxed structure and formation energy", "method": {"name": "r²SCAN+U+rVV10 (U = 2.5 eV on Fe)", "program": "our DFT code", "known_error": "On oxides and halides with a U in our tests, it missed measured formation enthalpies by 0.03 eV per atom and volumes by 2% on average. Its competing phases and elements may have used any of our builds. Put on one zero, their energies agreed within 0.13 meV per atom in nine of ten, but about one magnetic run in fifty ended in another state."}, "notes": ["A learned potential took the relaxation's first steps, and DFT finished it. No distortion of lower symmetry was looked for, except any that an order of spins or orbitals brings, so the crystal may be unstable against one.", "The values with spin–orbit coupling rest on a further run, with no atom moved and the spins started along c. All the others leave it out. In our tests on six compounds, our DFT code and VASP differed by 0.01 eV per atom on average in the coupling's effect on the formation energy.", "The hull is built from a list of measured and predicted phases of these elements, in the same method. Most of those were relaxed by a learned potential and then loosely by DFT, which in a few left the potential's cell as it was.", "The energies of the metals with a U, and of O₂, F₂ and Cl₂, each have a shift that is fitted to measured formation enthalpies.", "A label such as Fe1 counts that element's sites, in the structure's order.", "The formation energy is relative to hcp Tl, Fe's fitted energy and Cl₂'s fitted energy.", "Our list of phases has no other structure of this formula, so none was compared.", "Its gap is called direct or indirect in the zone of the magnetic cell, which is twice as large as the crystal's primitive cell and folds its bands.", "In our tests on five chlorides and bromides, the gap in r²SCAN with a U was up to 1.5 eV too narrow.", "r²SCAN+U+rVV10 can choose the wrong magnetic order, or give one to a crystal that really has none.", "With a U, an order of the d orbitals can distort a crystal far more than it really does."], "caution": "Some of these results are doubtful; see the notes after them.", "values": {"formation_energy_eV_per_atom": -1.081, "energy_above_hull_meV_per_atom": 86, "band_gap_eV": 1.86, "gap_is_direct": true, "least_direct_gap_eV": 1.86, "density_g_per_cm3": 3.89, "volume_Å3_per_atom": 29.85, "magnetic_order": "antiferromagnetic", "kind_of_order_is_decided_in_this_method": true, "net_moment_μB_per_formula_unit": 0.0, "formation_energy_with_spin_orbit_eV_per_atom": -1.046, "band_gap_with_spin_orbit_eV": 1.84, "dimensions_of_bonding": 3, "is_polar": true, "nearest_neighbours_Å": {"Fe–Cl": 2.2, "Tl–Cl": 3.1}, "neighbours": {"Tl": "7 Cl at 3.10 to 3.43 Å", "Fe1": "4 Cl (1 at 2.20, 1 at 2.21 and 2 at 2.22 Å) [FeCl₄ tetrahedron]", "Fe2": "3 Cl at 2.23 Å [FeCl₃ trigonal plane]", "Cl1, Cl2, Cl3, Cl4 and Cl5": "1 Fe at 2.20 to 2.23 Å and 2 Tl at 3.10 to 3.43 Å"}, "lowest_mixture_of_other_formulas": [{"formula": "TlFeCl4", "space_group": "Pnna", "share_of_atoms": 0.545, "formation_energy_eV_per_atom": -1.114, "structure_is_by_analogy": true}, {"formula": "TlFeCl3", "space_group": "Pnma", "share_of_atoms": 0.455, "formation_energy_eV_per_atom": -1.23, "structure_is_by_analogy": true}], "energy_above_that_mixture_meV_per_atom": 86}, "structure": {"cell": {"a": 9.98, "b": 10.387, "c": 6.588, "beta": 105.95}, "sites": [["Tl", "4b", 0, 0.2425, 0], ["Fe", "2a", 0.249, 0, 0.4483], ["Fe", "2a", 0.6655, 0, 0.533], ["Cl", "2a", 0.0193, 0, 0.3594], ["Cl", "2a", 0.3362, 0, 0.7955], ["Cl", "2a", 0.6471, 0, 0.1875], ["Cl", "4b", 0.1846, 0.3146, 0.7087], ["Cl", "4b", 0.3199, 0.1721, 0.3081]], "relaxed_in": "r²SCAN+U+rVV10 (U = 2.5 eV on Fe)", "before_relaxation": {"source": "a calculated one from the Open Quantum Materials Database", "space_group": "C2/m", "cell": {"a": 9.762, "b": 12.328, "c": 6.464, "beta": 99.53}, "sites": [["Tl", "4g", 0, 0.2976, 0], ["Fe", "4i", 0.2242, 0, 0.4286], ["Cl", "2c", 0, 0, 0.5], ["Cl", "4i", 0.3675, 0, 0.7349], ["Cl", "8j", 0.2463, 0.1506, 0.2467]]}}, "notes_on_the_results": {"notes": ["The crystal's relaxation moved far from the starting structure.", "The crystal's relaxation began in space group C2/m with 11 atoms in the primitive cell, and didn't keep that symmetry.", "Through its 7 Cl, Tl shares edges with 3 Tl and 1 Fe, and corners with 1 Tl and 5 Fe. Through its 4 Cl, Fe1 shares edges with 2 Tl, and corners with 4 Tl. Through its 3 Cl, Fe2 shares corners with 6 Tl.", "Occupations of the d shells' natural orbitals, out of 1 for each spin, with U = 2.5 eV on Fe: Fe1, majority 1.00 × 5 and minority 0.25, 0.24 × 2, 0.13 × 2; Fe2, majority 1.00 × 2, 0.99 × 2, 0.98 and minority 0.95, 0.13 × 2, 0.03 × 2.", "The electrons with a U may settle in several states, and this is the lowest that a search found in this cell. The orbitals with a U have less symmetry than the starting structure, and the atoms were free to follow."]}, "run_times": {"relaxation_and_ground_state": ["The learned potential PET-OMat, first guess at the structure, which DFT may not use (11 atoms): 10 s on 4 vCPUs (Intel Xeon).", "Our DFT code, r²SCAN+U+rVV10 single point, 13 runs (11 atoms): from 18 s (18 k-points, spin-polarised, light settings) to 57 s (36 k-points, spin-polarised) on 4 vCPUs (Intel Xeon), summing to 6.8 min.", "Our DFT code, r²SCAN+U+rVV10 single point, 44 runs (spin-polarised): from 7 s (11 atoms, 75 k-points, light settings) to 61 s (11 atoms, 96 k-points, light settings) on 16 vCPUs, summing to 12 min.", "Our DFT code, r²SCAN+U+rVV10 search for the lowest filling of the orbitals, 4 runs (11 atoms, 8 k-points, spin-polarised, light settings): 61 s to 3.2 min each on 4 vCPUs (Intel Xeon), summing to 7.0 min.", "Our DFT code, r²SCAN+U+rVV10 search for the lowest filling of the orbitals (22 atoms, 4 k-points, spin-polarised, light settings): 1.8 min on 16 vCPUs (Intel Xeon).", "Our DFT code, r²SCAN+U+rVV10 relaxation, 19 runs (spin-polarised): from 11 s (11 atoms, 75 k-points, 2 steps) to 2.2 min (11 atoms, 75 k-points, 12 steps) on 16 vCPUs, summing to 15 min.", "Our DFT code, r²SCAN+U+rVV10 single point (11 atoms, 36 k-points, spin-polarised): 5.8 min on 4 vCPUs (Intel Xeon).", "Our DFT code, r²SCAN+U+rVV10 single point, 4 runs (spin-polarised, light settings): from 24 s (11 atoms, 75 k-points) to 40 min (22 atoms, 48 k-points) on 16 vCPUs, summing to 53 min.", "Our DFT code, r²SCAN+U+rVV10 single point, 37 runs (spin-polarised): from 8 s (11 atoms, 36 k-points, light settings) to 33 s (22 atoms, 72 k-points) on 16 vCPUs (Intel Xeon), summing to 12 min.", "Our DFT code, r²SCAN+U+rVV10 single point, 2 runs (11 atoms, 36 k-points): 59 s (light settings) and 88 s (spin-polarised) on 4 vCPUs (Intel Xeon).", "Our DFT code, r²SCAN+U+rVV10 relaxation, 8 runs (spin-polarised): from 22 s (22 atoms, 18 k-points, 2 steps) to 80 s (11 atoms, 144 k-points, 2 steps) on 16 vCPUs (Intel Xeon), summing to 7.6 min.", "Our DFT code, r²SCAN+U+rVV10 single point with band energies, 3 runs (22 atoms, spin-polarised): from 26 s (12 k-points, bands at 9 k-points) to 81 s (72 k-points, bands at 52 k-points) on 16 vCPUs (Intel Xeon), summing to 2.8 min.", "Our DFT code, r²SCAN+U+rVV10+SOC single point with band energies (22 atoms, 12 k-points, bands at 9 k-points): 3.4 min on 16 vCPUs (Intel Xeon).", "Together these used 30 vCPU-hours."]}}